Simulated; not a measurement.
{"formula": "Y2Fe2CP2", "space_group": "C2/m", "property": "altermagnetism and spin splitting", "method": {"name": "r²SCAN", "program": "dft", "known_error": "Its classing of a given order agreed with a second analysis for all 137 antiferromagnets in our tests, so it is as sure as the calculated order and structure."}, "notes": ["In the calculated order, spins are opposed in half of the Fe–Fe pairs at 2.76 Å and in all at 3.61 Å. The real crystal's pattern can be another.", "The remaining notes are on the crystal's structure and ground state.", "r²SCAN puts the magnetic metals Cr, Fe and Co too low in energy beside many of their compounds, so one that has been made can seem unstable, most of all where that element is among its competing phases.", "r²SCAN can give a metal moments that are too large, or that the real one lacks, and can choose the wrong order."], "caution": "The crystal's structure or ground state is in some doubt; see the notes after the results.", "structure": {"cell": {"a": 10.636, "b": 3.751, "c": 6.591, "beta": 125.21}, "sites": [["Y", "4i", 0.4407, 0, 0.697], ["Fe", "4i", 0.1935, 0, 0.0812], ["C", "2a", 0, 0, 0], ["P", "4i", 0.1797, 0, 0.722]], "relaxed_in": "r²SCAN", "starting_structure": "a calculated one, made by putting other elements into a structure from the Materials Project or the Crystallography Open Database and relaxing it with the learned potential PET-OMat"}, "values": {"is_altermagnet": false, "largest_spin_moment_within_a_sphere_μB": 1.6}, "ground_state": {"method": "r²SCAN", "program": "dft", "energy_above_hull_meV_per_atom": 176, "magnetic_order": "antiferromagnetic"}, "notes_on_the_results": {"notes": ["It isn't an altermagnet, since a translation takes one spin's atoms to the other's, which makes the two spins' bands the same at every k-point. None of the orders that were searched is one.", "The remaining notes are on the crystal's structure and ground state.", "In its magnetic order, a distortion shifts atoms by up to 0.01 Å, which is averaged out in the structure that is given."]}}